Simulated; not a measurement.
{"formula": "La4Al2O9", "space_group": "P2_1/c", "property": "phonon spectrum", "method": {"name": "harmonic phonons by finite displacements in r²SCAN", "program": "The DFT code for the forces and phonopy 4.13 for the interpolation, with our own scripts for the force constants and sums", "known_error": "In our tests of r²SCAN on insulators without moments, the highest optical frequency at Γ, without any longitudinal shift, was typically 1.3% from the measured one (91 crystals) and the entropy at 298 K 1.2% (62), with nine in ten within about 6 and 4%, but one soft polar mode was 30% too low."}, "notes": ["The force constants are from frozen waves at 8 distinct wavevectors, on a superlattice that is at least 15 Å across.", "The LO–TO splitting is from Born charges and ε∞ found by perturbation theory with r²SCAN.", "The optical frequencies at Γ are without the shift of the longitudinal modes.", "The sums over the modes are given whether or not the crystal survives to each temperature, and leave out anharmonicity and thermal expansion.", "An instability between the calculated wavevectors could be missed, as could a weak one to a uniform strain.", "The Debye temperature is that of a Debye spectrum with the same mean frequency, and can lie far from the usual one, which rests on the sound waves.", "The dispersion's lines are in the reciprocal axes of the conventional cell, and run from Γ up to the wave that doubles the primitive cell. A point with * is interpolated, which is least sure for the lowest branches, and can make a real mode imaginary. At ζ = 0 the longitudinal modes have their shift for that direction. Only the lowest and the highest modes are listed, and … stands for the rest.", "Wavevectors q are in the reciprocal axes of the conventional cell.", "The remaining notes are on the crystal's structure and ground state.", "The gap in r²SCAN is typically 20 to 30% too narrow, by our tests."], "structure": {"cell": {"a": 7.946, "b": 11.087, "c": 11.449, "beta": 109.82}, "sites": [["La", "4e", 0.0246, 0.0943, 0.2922], ["La", "4e", 0.1667, 0.6256, 0.5737], ["La", "4e", 0.3369, 0.1262, 0.9173], ["La", "4e", 0.4721, 0.5811, 0.188], ["Al", "4e", 0.1503, 0.1937, 0.6229], ["Al", "4e", 0.2721, 0.6957, 0.8689], ["O", "4e", 0.0633, 0.7392, 0.8778], ["O", "4e", 0.0703, 0.0079, 0.8981], ["O", "4e", 0.1374, 0.2284, 0.4708], ["O", "4e", 0.2029, 0.0445, 0.6748], ["O", "4e", 0.2694, 0.7172, 0.2388], ["O", "4e", 0.281, 0.2156, 0.2471], ["O", "4e", 0.279, 0.5443, 0.8268], ["O", "4e", 0.4146, 0.7336, 0.0172], ["O", "4e", 0.4252, 0, 0.1064]], "relaxed_in": "r²SCAN", "starting_structure": "a calculated one from the Materials Project"}, "values": {"has_imaginary_modes": false, "highest_frequency_cm-1": 888, "optical_frequencies_at_gamma_cm-1": [73, 74, 75, 77, 79, 80, 86, 87, 90, 90, 92, 92, 94, 94, 95, 101, 103, 103, 107, 108, 110, 111, 113, 115, 117, 117, 122, 123, 125, 130, 131, 131, 133, 139, 141, 142, 144, 149, 152, 152, 156, 157, 157, 161, 161, 167, 168, 176, 177, 180, 185, 186, 187, 196, 197, 197, 198, 198, 203, 203, 208, 210, 210, 212, 213, 217, 222, 223, 227, 230, 232, 237, 238, 238, 242, 248, 252, 254, 262, 263, 270, 274, 279, 279, 282, 288, 289, 289, 296, 296, 300, 301, 302, 303, 304, 307, 307, 309, 313, 318, 319, 322, 331, 331, 343, 344, 346, 358, 360, 361, 363, 368, 375, 380, 381, 381, 389, 394, 396, 398, 399, 400, 406, 410, 415, 417, 417, 422, 430, 437, 441, 444, 446, 455, 460, 462, 463, 479, 493, 495, 495, 505, 510, 519, 523, 548, 558, 559, 562, 675, 676, 679, 682, 704, 705, 707, 708, 714, 721, 728, 733, 740, 743, 751, 763, 763, 770, 773, 777, 783, 803, 809, 838, 870, 870, 871, 871], "highest_longitudinal_frequency_at_gamma_cm-1": 888, "frequencies_at_zone_boundary_cm-1": {"q = (0, 0, 1/2)": [45, 45, 50, 50, 63, 63, 82, 82, 85, 85, 87, 87, 90, 90, 93, 93, 95, 95, 98, 98, 107, 107, 110, 110, 113, 113, 116, 116, 117, 117, 124, 124, 126, 126, 132, 132, 140, 140, 143, 143, 149, 149, 153, 153, 157, 157, 161, 161, 170, 170, 175, 175, 185, 185, 188, 188, 191, 191, 196, 196, 207, 207, 208, 208, 210, 210, 217, 217, 223, 223, 226, 226, 232, 232, 236, 236, 242, 242, 245, 245, 260, 260, 269, 269, 280, 280, 284, 284, 289, 289, 293, 293, 296, 296, 301, 301, 307, 307, 308, 308, 314, 314, 322, 322, 330, 330, 345, 345, 358, 358, 358, 358, 365, 365, 372, 372, 378, 378, 390, 390, 396, 396, 399, 399, 404, 404, 412, 412, 414, 414, 433, 433, 443, 443, 448, 448, 454, 454, 468, 468, 485, 485, 495, 495, 513, 513, 524, 524, 554, 554, 560, 560, 675, 675, 680, 680, 705, 705, 708, 708, 718, 718, 732, 732, 743, 743, 763, 763, 768, 768, 777, 777, 800, 800, 839, 839, 870, 870, 872, 872], "q = (0, 1/2, 1/2)": [47, 47, 56, 56, 68, 68, 74, 74, 84, 84, 85, 85, 92, 92, 95, 95, 98, 98, 102, 102, 105, 105, 110, 110, 114, 114, 114, 114, 120, 120, 127, 127, 128, 128, 137, 137, 138, 138, 140, 140, 150, 150, 154, 154, 158, 158, 160, 160, 164, 164, 168, 168, 179, 179, 187, 187, 198, 198, 202, 202, 205, 205, 206, 206, 216, 216, 216, 216, 224, 224, 228, 228, 230, 230, 232, 232, 240, 240, 244, 244, 265, 265, 279, 279, 280, 280, 285, 285, 287, 287, 294, 294, 298, 298, 302, 302, 306, 306, 306, 306, 317, 317, 326, 326, 331, 331, 344, 344, 351, 351, 352, 352, 362, 362, 372, 372, 373, 373, 392, 392, 400, 400, 400, 400, 407, 407, 410, 410, 421, 421, 429, 429, 440, 440, 449, 449, 456, 456, 462, 462, 489, 489, 494, 494, 516, 516, 518, 518, 557, 557, 558, 558, 677, 677, 678, 678, 711, 711, 713, 713, 725, 725, 733, 733, 742, 742, 756, 756, 767, 767, 771, 771, 800, 800, 840, 840, 871, 871, 871, 871], "q = (0, 1/2, 0)": [48, 48, 49, 49, 72, 72, 80, 80, 82, 82, 87, 87, 91, 91, 92, 92, 94, 94, 103, 103, 105, 105, 110, 110, 111, 111, 115, 115, 120, 120, 123, 123, 128, 128, 137, 137, 138, 138, 140, 140, 146, 146, 154, 154, 158, 158, 164, 164, 171, 171, 174, 174, 179, 179, 187, 187, 191, 191, 200, 200, 205, 205, 208, 208, 213, 213, 215, 215, 223, 223, 225, 225, 228, 228, 237, 237, 246, 246, 253, 253, 263, 263, 269, 269, 279, 279, 284, 284, 287, 287, 292, 292, 296, 296, 299, 299, 306, 306, 310, 310, 319, 319, 322, 322, 335, 335, 344, 344, 349, 349, 354, 354, 365, 365, 370, 370, 376, 376, 392, 392, 397, 397, 403, 403, 406, 406, 411, 411, 422, 422, 431, 431, 434, 434, 451, 451, 461, 461, 463, 463, 485, 485, 494, 494, 510, 510, 523, 523, 553, 553, 561, 561, 677, 677, 680, 680, 709, 709, 714, 714, 722, 722, 736, 736, 742, 742, 763, 763, 768, 768, 777, 777, 792, 792, 836, 836, 871, 871, 871, 871], "q = (1/2, 0, 0)": [61, 63, 69, 70, 73, 75, 79, 80, 86, 87, 88, 89, 90, 93, 94, 97, 99, 99, 100, 104, 108, 109, 110, 110, 113, 114, 116, 120, 120, 124, 125, 126, 129, 135, 138, 138, 140, 141, 142, 144, 148, 148, 152, 157, 162, 163, 167, 167, 170, 171, 172, 174, 176, 178, 181, 182, 187, 188, 189, 195, 195, 196, 197, 197, 198, 206, 213, 216, 224, 226, 227, 227, 232, 234, 237, 238, 238, 247, 249, 250, 252, 257, 258, 258, 268, 284, 285, 288, 290, 292, 296, 297, 298, 300, 303, 303, 307, 309, 310, 313, 315, 319, 324, 327, 328, 328, 334, 336, 344, 347, 350, 357, 358, 360, 361, 369, 373, 388, 390, 392, 401, 408, 412, 414, 414, 418, 419, 421, 424, 428, 441, 443, 449, 450, 454, 462, 463, 465, 474, 476, 484, 486, 488, 491, 502, 507, 516, 524, 536, 547, 550, 552, 678, 680, 687, 697, 704, 709, 710, 710, 718, 722, 729, 733, 752, 753, 753, 760, 764, 768, 778, 780, 785, 794, 794, 815, 874, 875, 876, 886], "q = (1/2, 1/2, 0)": [64, 64, 69, 69, 73, 73, 75, 75, 81, 81, 87, 87, 88, 88, 92, 92, 99, 99, 103, 103, 107, 107, 113, 113, 117, 117, 117, 117, 128, 128, 132, 132, 135, 135, 139, 139, 141, 141, 146, 146, 149, 149, 154, 154, 159, 159, 164, 164, 167, 167, 177, 177, 180, 180, 182, 182, 188, 188, 190, 190, 195, 195, 198, 198, 206, 206, 213, 213, 216, 216, 226, 226, 229, 229, 234, 234, 243, 243, 253, 253, 254, 254, 258, 258, 279, 279, 289, 289, 291, 291, 295, 295, 299, 299, 303, 303, 307, 307, 314, 314, 320, 320, 323, 323, 328, 328, 338, 338, 343, 343, 352, 352, 358, 358, 370, 370, 379, 379, 388, 388, 404, 404, 410, 410, 413, 413, 416, 416, 435, 435, 439, 439, 447, 447, 461, 461, 469, 469, 474, 474, 481, 481, 490, 490, 503, 503, 520, 520, 543, 543, 549, 549, 680, 680, 686, 686, 711, 711, 717, 717, 724, 724, 738, 738, 740, 740, 751, 751, 767, 767, 781, 781, 785, 785, 812, 812, 874, 874, 880, 880], "q = (1/2, 0, 1/2)": [64, 64, 71, 71, 73, 73, 79, 79, 85, 85, 90, 90, 92, 92, 94, 94, 101, 101, 102, 102, 109, 109, 111, 111, 114, 114, 116, 116, 122, 122, 128, 128, 130, 130, 134, 134, 137, 137, 141, 141, 152, 152, 159, 159, 161, 161, 164, 164, 169, 169, 173, 173, 177, 177, 184, 184, 187, 187, 190, 190, 195, 195, 197, 197, 203, 203, 213, 213, 223, 223, 226, 226, 235, 235, 237, 237, 243, 243, 252, 252, 254, 254, 257, 257, 276, 276, 283, 283, 289, 289, 293, 293, 299, 299, 305, 305, 310, 310, 314, 314, 318, 318, 327, 327, 331, 331, 341, 341, 343, 343, 347, 347, 361, 361, 364, 364, 388, 388, 392, 392, 401, 401, 410, 410, 414, 414, 420, 420, 425, 425, 435, 435, 443, 443, 454, 454, 472, 472, 482, 482, 484, 484, 490, 490, 512, 512, 514, 514, 541, 541, 551, 551, 679, 679, 695, 695, 708, 708, 713, 713, 717, 717, 735, 735, 746, 746, 755, 755, 765, 765, 778, 778, 789, 789, 808, 808, 874, 874, 882, 882], "q = (1/2, 1/2, 1/2)": [66, 66, 70, 70, 75, 75, 76, 76, 78, 78, 87, 87, 89, 89, 93, 93, 96, 96, 100, 100, 111, 111, 112, 112, 119, 119, 119, 119, 126, 126, 127, 127, 137, 137, 139, 139, 141, 141, 144, 144, 152, 152, 154, 154, 158, 158, 163, 163, 169, 169, 175, 175, 180, 180, 180, 180, 189, 189, 193, 193, 194, 194, 198, 198, 206, 206, 212, 212, 219, 219, 225, 225, 232, 232, 234, 234, 247, 247, 247, 247, 250, 250, 258, 258, 278, 278, 286, 286, 289, 289, 292, 292, 302, 302, 304, 304, 309, 309, 316, 316, 323, 323, 325, 325, 331, 331, 339, 339, 345, 345, 350, 350, 358, 358, 366, 366, 385, 385, 394, 394, 398, 398, 405, 405, 411, 411, 414, 414, 430, 430, 444, 444, 446, 446, 457, 457, 469, 469, 472, 472, 482, 482, 496, 496, 510, 510, 515, 515, 545, 545, 545, 545, 681, 681, 687, 687, 714, 714, 714, 714, 725, 725, 735, 735, 747, 747, 750, 750, 760, 760, 774, 774, 796, 796, 808, 808, 876, 876, 879, 879]}, "dispersion_cm-1": {"(ζ, 0, 0)": {"ζ = 0": [0, 0, 0, 73, 74, 75, 77, 79, 80, 87, 87, 90, 90, 92, 93, 94, 94, "…", 809, 838, 870, 870, 871, 886], "ζ = 1/4*": [34, 38, 65, 66, 78, 80, 81, 82, 83, 86, 86, 88, 91, 91, 94, "…", 829, 872, 873, 874, 886], "ζ = 1/2": [61, 63, 69, 70, 73, 75, 79, 80, 86, 87, 88, 89, 90, 93, 94, "…", 815, 874, 875, 876, 886]}, "(0, ζ, 0)": {"ζ = 0": [0, 0, 0, 73, 74, 75, 78, 79, 80, 86, 87, 90, 90, 92, 93, 94, 95, "…", 809, 849, 870, 870, 871, 871], "ζ = 1/4*": [25, 26, 46, 66, 67, 73, 76, 77, 81, 86, 87, 89, 89, 91, 93, "…", 845, 870, 870, 871, 871], "ζ = 1/2": [48, 48, 49, 49, 72, 72, 80, 80, 82, 82, 87, 87, 91, 91, 92, 92, 94, 94, 103, 103, 105, 105, 110, 110, 111, 111, 115, 115, 120, 120, "…", 777, 777, 792, 792, 836, 836, 871, 871, 871, 871]}, "(0, 0, ζ)": {"ζ = 0": [0, 0, 0, 73, 74, 75, 77, 79, 80, 86, 87, 90, 90, 92, 93, 94, 94, "…", 838, 838, 870, 870, 871, 872], "ζ = 1/4*": [24, 26, 41, 62, 69, 69, 80, 81, 83, 86, 88, 88, 89, 90, 90, 93, "…", 838, 839, 870, 870, 871, 872], "ζ = 1/2": [45, 45, 50, 50, 63, 63, 82, 82, 85, 85, 87, 87, 90, 90, 93, 93, 95, 95, 98, 98, 107, 107, 110, 110, 113, 113, 116, 116, 117, 117, "…", 777, 777, 800, 800, 839, 839, 870, 870, 871, 871]}}, "density_of_states": {"bin_width_cm-1": 50, "percent_of_modes": [1, 10, 13, 11, 10, 8, 9, 6, 7, 5, 3, 1, 0, 2, 6, 4, 1, 2]}, "mean_frequency_cm-1": 339, "mean_frequency_by_element_cm-1": {"La": 137, "Al": 486, "O": 396}, "debye_temperature_of_the_mean_frequency_K": 650, "widest_gap_cm-1": 111, "branch_groups": [{"branches": 148, "range_cm-1": [0, 526], "kinetic_energy_percent": {"O": 58, "La": 32}}, {"branches": 4, "range_cm-1": [536, 564], "kinetic_energy_percent": {"O": 54, "Al": 45}}, {"branches": 24, "range_cm-1": [675, 849], "kinetic_energy_percent": {"O": 68, "Al": 32}}, {"branches": 4, "range_cm-1": [870, 888], "kinetic_energy_percent": {"O": 84, "Al": 16}}], "zero_point_energy_meV_per_atom": 63.0, "vibrational_free_energy_meV_per_atom": {"50 K": 63, "100 K": 61, "200 K": 50, "298 K": 32, "600 K": -62, "1000 K": -241}, "vibrational_entropy_J_per_K_mol_atoms": {"50 K": 1.6, "100 K": 5.9, "200 K": 14.5, "298 K": 21.7, "600 K": 36.8, "1000 K": 48.9}, "isochoric_heat_capacity_J_per_K_mol_atoms": {"50 K": 3.6, "100 K": 9.1, "200 K": 16.0, "298 K": 19.5, "600 K": 23.2, "1000 K": 24.3}, "isochoric_specific_heat_at_298_K_J_per_g_K": 0.388, "mean_on_site_force_constant_N_per_m": {"La": 194, "Al": 460, "O": 187}, "rms_displacement_along_one_axis_at_298_K_Å": {"La": 0.071, "Al": 0.067, "O": 0.092}, "rms_displacement_along_one_axis_at_0_K_Å": {"La": 0.033, "Al": 0.043, "O": 0.06}, "rms_displacement_by_axis_at_298_K_Å": {"La": {"a": 0.068, "b": 0.07, "c": 0.075}, "Al": {"a": 0.068, "b": 0.067, "c": 0.068}, "O": {"a": 0.091, "b": 0.089, "c": 0.097}}}, "ground_state": {"method": "r²SCAN", "program": "dft", "energy_above_hull_meV_per_atom": 12, "magnetic_order": "none"}, "notes_on_the_results": {"notes": ["The zone's boundary is listed only where a wave doubles the cell. The softest mode there has 81% of its kinetic energy on La and 14% on O, and moves the atoms mostly along a. La moves furthest."]}, "run_times": {"this_property": ["r²SCAN single point, 409 runs: from 24 s (60 atoms, 16 k-points) to 7.2 min (120 atoms, 2×2×2 k-mesh) on 16 vCPUs, summing to 10 h.", "r²SCAN DFPT permittivity and Born charges with their ground state (60 atoms, 12 k-points, further k-points of its own for the field's response): 65 s on 16 vCPUs (AMD EPYC).", "phonopy, phonon spectrum and thermal properties from given force constants (60 atoms): 22 s on 4 vCPUs (AMD EPYC).", "phonopy, phonon density of states from given force constants (60 atoms): 6 s on 4 vCPUs (AMD EPYC).", "phonopy, phonon dispersion from given force constants (60 atoms): 3 s on 4 vCPUs (AMD EPYC).", "Together these used 160 vCPU-hours."]}}